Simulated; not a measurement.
{"formula": "K4CoP2S8", "space_group": "P-1", "property": "band gap", "method": {"name": "HSE06, without phonons or spin–orbit coupling", "program": "dft", "known_error": "In our tests on 44 magnetic insulators of 3d metals, HSE06 missed the measured gap, mostly an edge of absorption, by 0.7 eV on average, and was usually too wide."}, "notes": ["Whether the gap is direct is judged in the zone of the magnetic cell, which is twice as large as the crystal's primitive cell and folds its bands.", "HSE06 can open a false gap in a magnetic chalcogenide, pnictide or intermetallic compound of V, Cr, Fe, Co or Ni that is really a metal, or make a real gap far too wide: in one of our tests three times the measured one.", "Excitations within a partly filled d shell can absorb light far below this gap.", "The remaining notes are on the crystal's structure and ground state.", "r²SCAN+rVV10 can choose the wrong magnetic order, or give one to a crystal that really has none."], "caution": "The crystal's structure or ground state is in some doubt; see the notes after the results.", "structure": {"cell": {"a": 6.371, "b": 6.788, "c": 8.902, "alpha": 87.28, "beta": 79.76, "gamma": 83.49}, "sites": [["K", "2i", 0.2604, 0.7737, 0.5104], ["K", "2i", 0.2973, 0.3306, 0.138], ["Co", "1a", 0, 0, 0], ["P", "2i", 0.1654, 0.2673, 0.7376], ["S", "2i", 0.1424, 0.8083, 0.1776], ["S", "2i", 0.2188, 0.5288, 0.8134], ["S", "2i", 0.2371, 0.2537, 0.5074], ["S", "2i", 0.3169, 0.0346, 0.854]], "relaxed_in": "r²SCAN+rVV10", "starting_structure": "a calculated one from the Open Quantum Materials Database"}, "values": {"band_gap_eV": 3.03, "gap_type": "indirect", "least_direct_gap_eV": 3.07}, "ground_state": {"method": "r²SCAN+rVV10", "program": "dft", "energy_above_hull_meV_per_atom": 34, "band_gap_eV": 1.33, "magnetic_order": "antiferromagnetic", "kind_of_order_is_decided_in_this_method": false}, "notes_on_the_results": {"notes": ["The remaining notes are on the crystal's structure and ground state.", "The magnetic order is undecided, since the lowest states are too close to rank with confidence.", "The gap depends on the order: in r²SCAN+rVV10 and on the same k-points, another state, with a net moment of 1.0 μB per formula unit, has a gap that is 0.11 eV narrower."]}, "run_times": {"this_property": ["HSE06 single point with band energies (30 atoms, 12 k-points, bands at 7 k-points, spin-polarised): 75 s on 32 vCPUs (Intel Xeon)."]}}